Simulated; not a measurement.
{"formula": "K2NaMgF6", "space_group": "Fm-3m", "property": "band gap", "method": {"name": "HSE06, without phonons or spin–orbit coupling", "program": "The DFT code, with its own PAW data", "known_error": "We have no test on such magnets, and in our tests on 44 magnetic insulators of 3d metals HSE06 missed the measured gap by 0.7 eV on average."}, "notes": ["The remaining notes are on the crystal's structure and ground state.", "r²SCAN can give a metal moments that are too large, or that the real one lacks, and can choose the wrong order."], "caution": "The crystal's structure or ground state is in some doubt; see the notes after the results.", "values": {"band_gap_eV": 0.45, "gap_type": null, "least_direct_gap_eV": null, "sizes_of_the_largest_moments_within_atomic_spheres_μB": {"F": 0.17}}, "structure": {"cell": {"a": 8.298}, "sites": [["K", "8c", 0.25, 0.25, 0.25], ["Na", "4a", 0, 0, 0], ["Mg", "4b", 0.5, 0.5, 0.5], ["F", "24e", 0.2647, 0, 0]], "relaxed_in": "r²SCAN", "starting_structure": "a calculated one from the Alexandria database"}, "ground_state": {"method": "r²SCAN", "program": "dft", "energy_above_hull_meV_per_atom": 64, "band_gap_eV": 0.0, "magnetic_order": "ferromagnetic", "kind_of_order_is_decided_in_this_method": false}, "notes_on_the_results": {"notes": ["By itself the majority spin has a gap of 9.62 eV, and the minority spin one of 0.45.", "The band edges were sought over the whole zone, but the least direct gap wasn't.", "HSE06's state is the lowest that the DFT code found in a search among other orbitals, spin states and valences, in the ground state's cell and magnetic order.", "It lies 17 meV per atom below the state that HSE06 reaches without a search, which has no gap.", "Its electrons have less symmetry than the structure, which wasn't relaxed in that state.", "A distortion would probably widen the gap.", "The search can miss a lower state, and doesn't try orders of the charges or orbitals that need a larger cell.", "The gap is from a k-mesh of 125 points, and changes by under 1% on one of 343.", "The remaining notes are on the crystal's structure and ground state.", "The magnetic order is undecided, since the lowest states are too close to rank with confidence.", "The crystal's carriers and moments are those of holes in its anions' p bands. A functional without exact exchange spreads such holes too far, and so can a hybrid on the same symmetric structure. A real crystal would probably trap them, on single anions or in bonds between two, and not be a magnetic metal."]}, "run_times": {"this_property": ["HSE06 single point (10 atoms, 5×5×5 k-mesh, spin-polarised): 21 s on 16 vCPUs (Intel Xeon).", "HSE06 search for a lower state of the electrons (10 atoms, 5×5×5 k-mesh, spin-polarised): 7.7 min on 16 vCPUs (Intel Xeon).", "HSE06 single point with a search for the band edges (10 atoms, 5×5×5 k-mesh, spin-polarised): 24 s on 16 vCPUs (Intel Xeon).", "HSE06 single point with a search for the band edges, on a denser k-mesh (10 atoms, 7×7×7 k-mesh, spin-polarised): 64 s on 16 vCPUs (Intel Xeon).", "Together these used 2.5 vCPU-hours."]}}